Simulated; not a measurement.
{"formula": "C4H2KN3O", "space_group": "P2_1/c", "property": "Seebeck coefficient against doping and temperature", "of": {"carriers": "holes"}, "method": {"name": "Boltzmann equation at a constant relaxation time, on HSE06's bands with spin–orbit coupling, as our own script fitted them to its levels and r²SCAN's", "program": "The DFT code and BoltzTraP2 26.3.1", "known_error": "In our only tests with gaps over 1 eV in r²SCAN, on three oxides and TiCoSb, whose gaps reach 2.2 eV, it fell short of all 14 measured coefficients, typically by a third. Our checks add no k-points between the lines that a note describes, so a value can occasionally be off by several times what they show, above all where many bands cross near an edge, as in a supercell."}, "notes": ["Each mass is that of one parabolic band with as many holes and the same conductivity or Seebeck coefficient.", "The values without an axis are for grains of all orientations side by side. In so low a symmetry the axes are the conductivity's principal ones, which are found anew at each doping and temperature.", "While one sign of carrier conducts, the coefficient depends on how the relaxation time changes with energy, and not on its length. The second set of values has scattering in proportion to the density of states, which in doped crystals missed measurements by more, nearly always falling short, and sometimes had the wrong sign.", "Doping only moves the Fermi level in the static crystal's bands, which is crude at 10²¹ per cm³. Phonon drag and polarons are left out, and whether the crystal can be so doped or so heated isn't calculated.", "The remaining notes are on the crystal's structure and ground state.", "The gap in r²SCAN+rVV10 is typically 20 to 30% too narrow, by our tests."], "caution": "Some of these results are doubtful; see the notes after them.", "structure": {"cell": {"a": 8.175, "b": 3.748, "c": 19.017, "beta": 94.06}, "sites": [["K", "4e", 0.153, 0.1825, 0.0962], ["C", "4e", 0.167, 0.229, 0.325], ["C", "4e", 0.2432, 0.5616, 0.9365], ["C", "4e", 0.2938, 0.0992, 0.3757], ["C", "4e", 0.4592, 0.1428, 0.3656], ["O", "4e", 0.0183, 0.1936, 0.3365], ["N", "4e", 0.1932, 0.6939, 0.9861], ["N", "4e", 0.2111, 0.117, 0.7655], ["N", "4e", 0.4038, 0.6873, 0.1459], ["H", "4e", 0.124, -0.0146, 0.7342], ["H", "4e", 0.3293, 0.0621, 0.758]], "relaxed_in": "r²SCAN+rVV10", "starting_structure": "a measured one from the Crystallography Open Database"}, "values": {"net_doping_per_cm3": [1e+18, 1e+19, 1e+20, 1e+21], "seebeck_coefficient_microvolt_per_K": {"300 K": [805, 606, 407, 206], "600 K": [818, 619, 420, 217], "900 K": [820, 622, 423, 219]}, "seebeck_coefficient_with_scattering_by_density_of_states_microvolt_per_K": {"300 K": [799, 600, 401, 198], "600 K": [813, 614, 415, 212], "900 K": [817, 618, 419, 215]}, "seebeck_coefficient_by_axis_microvolt_per_K": {"best conducting": {"300 K": [813, 615, 416, 214], "600 K": [822, 623, 424, 220], "900 K": [822, 624, 425, 221]}, "second": {"300 K": [null, null, null, null], "600 K": [null, null, null, null], "900 K": [null, null, null, null]}, "third": {"300 K": [null, null, null, null], "600 K": [null, null, null, null], "900 K": [null, null, null, null]}}, "conductivity_over_relaxation_time_1e18_per_ohm_m_s": {"300 K": [0.00081, 0.0081, 0.081, 0.75], "600 K": [0.00047, 0.0047, 0.047, 0.44], "900 K": [0.00032, 0.0032, 0.032, 0.3]}, "conductivity_over_relaxation_time_by_axis_1e18_per_ohm_m_s": {"best conducting": {"300 K": [0.0017, 0.017, 0.17, 1.6], "600 K": [0.001, 0.01, 0.1, 0.97], "900 K": [0.00072, 0.0072, 0.072, 0.67]}, "second": {"300 K": [null, null, null, null], "600 K": [null, null, null, null], "900 K": [null, null, null, null]}, "third": {"300 K": [null, null, null, null], "600 K": [null, null, null, null], "900 K": [null, null, null, null]}}, "fermi_level_below_the_valence_band_top_eV": {"300 K": [-0.21, -0.15, -0.09, -0.02], "600 K": [-0.45, -0.33, -0.21, -0.08], "900 K": [-0.69, -0.51, -0.33, -0.15]}, "conductivity_mass_in_electron_masses": {"300 K": [35, 35, 35, 37], "600 K": [60, 60, 61, 65], "900 K": [87, 87, 88, 94]}, "seebeck_mass_in_electron_masses": {"300 K": [11, 11, 11, 10], "600 K": [6.2, 6.1, 6.1, 5.5], "900 K": [4.2, 4.2, 4.1, 3.8]}, "highest_power_factor_over_relaxation_time_1e10_W_per_m_K2_s": {"300 K": 3.2, "600 K": 2.0, "900 K": 1.4}, "doping_at_that_power_factor_per_cm3": {"300 K": 1e+21, "600 K": 1e+21, "900 K": 1e+21}, "seebeck_coefficient_at_that_power_factor_microvolt_per_K": {"300 K": 206, "600 K": 217, "900 K": 219}, "gap_of_these_bands_eV": 5.08}, "ground_state": {"method": "r²SCAN+rVV10", "program": "dft", "energy_above_hull_meV_per_atom": 193, "magnetic_order": "none"}, "notes_on_the_results": {"notes": ["The holes are so heavy that they may hop rather than move in bands, which the calculation assumes.", "The bands are r²SCAN's, corrected by a fit to HSE06's own levels at 36 k-points. Near the edges the fit misses a point that is left out of it by about 3 meV, on average.", "The bands have a gap of 5.08 eV.", "The sums count the calculated bands' states within 1.2 eV of the band edges, with BoltzTraP2's limit on the Fermi function's argument (fd._FD_XMAX) set to 60. For the second set, our script finds the mean squared velocity at each energy in bins of 0.005 meV, on up to eight randomly shifted k-meshes.", "BoltzTraP2 interpolated the bands from 608 k-points that symmetry leaves distinct, and misses further points near the edges by about 1 meV. The crystal's lattice planes lie up to 19.0 Å apart, so each k-point near a band edge was put on a line of 16 across the zone, at right angles to those planes. As a check, the sums were repeated with lines of half as many, and with a Fourier series that is smoother from one line to the next, each time with other random shifts. That changes the given tables of Seebeck coefficients and conductivities by 3% or less, with a coefficient's size taken as at least 86 μV/K and at most 500. Any that it changes by over 5%, or doesn't give, is null, as is an axis's coefficient wherever its conductivity is. So is any mass or power factor that rests on one, or itself changes by over 10%, or whose best doping isn't settled.", "The highest power factor is sought among the dopings of 10¹⁷ to 10²¹ per cm³ that give the coefficient the carriers' own sign, and leave the Fermi level within 0.5 eV of the gap. At 300, 600 and 900 K it is still rising at one of those limits."]}, "run_times": {"this_property": ["r²SCAN single point (44 atoms, 16 k-points): 25 s on 4 vCPUs (AMD EPYC).", "r²SCAN single point (44 atoms, 72 k-points): 18 s on 16 vCPUs (AMD EPYC).", "r²SCAN single point with band energies, 2 runs (44 atoms, 16 k-points): 18 s (bands at 71 k-points) and 24 s (bands at 68 k-points) on 16 vCPUs (AMD EPYC).", "r²SCAN+SOC single point with band energies, 4 runs (44 atoms, 16 k-points): from 21 s (bands at 6 k-points) to 53 s (bands at 56 k-points) on 16 vCPUs (Intel Xeon), summing to 2.6 min.", "Gaussian-process model of a hybrid's correction to the bands, 3 runs: 1 s each on 4 vCPUs (AMD EPYC), summing to 3 s.", "HSE06+SOC single point with band energies, 5 runs (44 atoms, 10 k-points, bands at 6 k-points, light settings): 69 s to 3.0 min each on 32 vCPUs, summing to 9.1 min.", "r²SCAN+SOC single point with band energies, 8 runs (44 atoms, 16 k-points): from 1.8 min to 5.7 min (both of those: bands at 69 k-points) on 16 vCPUs (Intel Xeon), summing to 28 min.", "BoltzTraP2, band interpolation and Boltzmann transport, 3 runs (44 atoms, 17 bands): from 17 s (312 irreducible k-points) to 52 s (608 irreducible k-points) on 4 vCPUs (AMD EPYC), summing to 1.7 min.", "Together these used 13 vCPU-hours."]}}